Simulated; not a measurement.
{"formula": "CuCrO2", "space_group": "R-3m", "property": "relaxed structure and ground state", "method": {"name": "r²SCAN", "program": "dft", "in_general": "The crystal is relaxed with density functional theory in a plane-wave PAW code, using r²SCAN, a meta-GGA functional, with spin. DFT starts from a learned potential's guess (PET-MAD or PET-OMat) where that lies near the starting structure, and from the starting structure too where the guess goes far. A few collinear magnetic orders are tried wherever a moment survives, and the relaxation keeps the starting symmetry unless such an order lowers it. All this is at 0 K, for perfectly ordered crystals, without zero-point energy, spin–orbit coupling, a Hubbard U or long-range dispersion forces.", "caveats": ["r²SCAN binds monovalent Cu in oxides too weakly against divalent Cu and the metal, by about 0.1 eV for each Cu atom in our test against measurement. So it makes Cu₂O unstable against CuO and Cu, though the real one is stable."]}, "notes": ["r²SCAN binds monovalent Cu in oxides too weakly against divalent Cu and the metal, by about 0.1 eV for each Cu atom in our test against measurement. So it makes Cu₂O unstable against CuO and Cu, though the real one is stable."], "caution": "Some of these results are doubtful; see the notes after them.", "structure": {"cell": {"a": 2.959, "c": 17.124}, "sites": [["Cu", "3a", 0, 0, 0], ["Cr", "3b", 0, 0, 0.5], ["O", "6c", 0, 0, 0.1073]], "relaxed_in": "r²SCAN", "starting_structure": "a measured one from the Crystallography Open Database", "before_relaxation": {"space_group": "R-3m", "cell": {"a": 2.973, "c": 17.1}, "sites": [["Cu", "3a", 0, 0, 0], ["Cr", "3b", 0, 0, 0.5], ["O", "6c", 0, 0, 0.1079]]}}, "values": {"volume_Å3_per_atom": 10.82, "density_g_per_cm3": 5.66, "formation_energy_eV_per_atom": -1.762, "cohesive_energy_eV_per_atom": 5.03, "band_gap_eV": 1.95, "least_direct_gap_eV": 2.2, "magnetic_order": "antiferromagnetic", "net_spin_moment_μB_per_formula_unit": 0.0, "largest_atomic_spin_moment_μB": 2.41}, "measured": ["Measured at an unlisted temperature: a = 2.973 Å and c = 17.100 Å (Zeitschrift für Kristallographie 211, 482, 1996; COD 8104066). The relaxed volume is 0.8% smaller. In the measured cell, the relaxed fractional coordinates put every atom within 0.01 Å of its measured place."], "notes_on_the_results": {"notes": ["Relaxed CuCrO₂: space group R-3m, 4 atoms in the primitive cell, 10.82 Å³ per atom, 5.66 g/cm³", "Neighbours: Cu has 2 O at 1.84 Å (180° apart). Cr has 6 O at 1.99 Å [CrO₆ octahedron, angles 84 to 96°]. O has 1 Cu at 1.84 Å and 3 Cr at 1.99 Å. The shortest Cu–Cu distance is 2.96 Å, Cr–Cr 2.96 Å and Cu–Cr 3.33 Å.", "Formation energy: −1.762 eV per atom, from fcc Cu (space group Fm-3m), antiferromagnetic bcc Cr (space group Im-3m) and O₂ molecules.", "Magnetism: antiferromagnetic, with no net moment. Spins are opposed in 2/3 of the Cr–Cr pairs at 2.96 Å. The spins form (110) layers 1.5 Å apart, two up and two down. The moments within atomic spheres, whose radii are about 0.4 of each atom's shortest bond and so grow with it, are Cr ±2.41 μB.", "This is the lowest state found from ten collinear starts. On the structure relaxed from parallel spins, rougher runs with fewer k-points give the states these energies in meV per Cr, by the share of Cr–Cr pairs that are opposed: this order (2/3 at 2.98 Å, 1/3 at 5.17 Å, 1/3 at 5.92 Å and 2/3 at 5.96 Å), −9.7; 2/3 at 2.98 Å, 1/3 at 5.17 Å, half at 5.92 Å and 2/3 at 5.96 Å, −9.3; 2/3 at 2.98 Å, 1/3 at 5.17 Å, 2/3 at 5.92 Å and 2/3 at 5.96 Å, −8.9; 2/3 at 2.98 Å, 2/3 at 5.17 Å, 2/3 at 5.92 Å and none at 5.96 Å, −7.8; parallel, 0. With each relaxed and with the full k-points, this state lies 17.2 meV per Cr below parallel spins. The list leaves out further states, from −7.7 up.", "By our own fit to the orders' energies, the Cr–Cr pairs at 2.98 Å favour opposed spins, yet this order has 1/3 of them parallel. So a non-collinear order, which this search leaves out, may be lower on the undistorted crystal, although this order's distortion can make up for that.", "This order strains the crystal by up to 0.4% and shifts atoms by up to 0.02 Å, which is averaged out in the structure above.", "Band gap (r²SCAN): 1.95 eV, indirect. The least direct gap is 2.20 eV. That is in the zone of the magnetic cell, which is 4 times as large as the crystal's primitive cell and folds its bands."], "on_the_method": {"caveats": ["By our own fit to the orders' energies, the Cr–Cr pairs at 2.98 Å favour opposed spins, yet this order has 1/3 of them parallel. So a non-collinear order, which this search leaves out, may be lower on the undistorted crystal, although this order's distortion can make up for that."]}}, "run_times": {"this_calculation": ["r²SCAN single point, 15 runs: from 1 s (4 atoms, 196 k-points, light settings) to 21 s (4 atoms, 1,323 k-points, spin-polarised) on 4 vCPUs, summing to 2.2 min.", "r²SCAN single point, 3 runs (spin-polarised): from 8 s (16 atoms, 64 k-points, light settings) to 34 s (16 atoms, 400 k-points) on 16 vCPUs, summing to 60 s.", "r²SCAN relaxation, 2 runs (spin-polarised): 13 s (4 atoms, 256 k-points, 7 steps) and 26 s (8 atoms, 100 k-points, 8 steps) on 4 vCPUs (AMD EPYC).", "r²SCAN relaxation (16 atoms, 60 k-points, spin-polarised, 6 steps): 34 s on 16 vCPUs (AMD EPYC).", "r²SCAN single point with band energies, 2 runs (16 atoms, 400 k-points, spin-polarised): 67 s (bands at 128 k-points) and 86 s (bands at 72 k-points) on 16 vCPUs (Intel Xeon).", "Together these used 77 vCPU-minutes."]}}